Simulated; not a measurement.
{"formula": "YbBe13", "space_group": "Fm-3c", "property": "electric field gradients and quadrupole couplings", "method": {"name": "r²SCAN", "program": "dft", "known_error": "In our tests on 74 crystals, 83 quadrupole couplings of various elements lay typically 10% from the measured ones, and within 25% four times in five, though small ones can be far off."}, "notes": ["The gradients are for atoms at rest. Vzz is the tensor's principal value of largest size. A coupling is the size of eQVzz/h, for the isotope's tabulated quadrupole moment Q (Stone, IAEA, INDC(NDS)-0833, 2021). A site's number counts its element's sites in the structure's order.", "Spin–orbit coupling is left out, which can move the gradients at and beside Yb. In our tests it moved some heavy elements' by next to nothing, and Bi's in Bi₂Se₃ by over half.", "The remaining notes are on the crystal's structure and ground state.", "r²SCAN binds trivalent Yb too weakly, by about 0.6 eV for each Yb atom beyond its usual error, and divalent YbCl₂ by 0.4, in our tests against measurement. It also puts Yb's filled 4f levels too high, which narrows the gap of a compound of divalent Yb or closes it."], "structure": {"cell": {"a": 10.161}, "sites": [["Yb", "8a", 0.25, 0.25, 0.25], ["Be", "8b", 0, 0, 0], ["Be", "96i", 0, 0.1137, 0.1769]], "relaxed_in": "r²SCAN", "starting_structure": "a calculated one from the Materials Project"}, "values": {"sites": {"Yb": {"Vzz_1e21_V_per_m2": 0.0}, "Be1": {"Vzz_1e21_V_per_m2": 0.0}, "Be2": {"Vzz_1e21_V_per_m2": 0.17, "asymmetry": 0.53, "Vzz_axis": "at 43° to its shortest bond (to Be)", "isotope": "9Be", "quadrupole_coupling_size_MHz": 0.213, "highest_NQR_line_MHz": 0.111}}}, "ground_state": {"method": "r²SCAN", "program": "dft", "energy_above_hull_meV_per_atom": 0, "magnetic_order": "none"}, "notes_on_the_results": {"notes": ["The remaining notes are on the crystal's structure and ground state.", "Spin–orbit coupling takes the ground state's density of states at the Fermi level from 0.19 to 0.32 per eV per atom."]}, "run_times": {"this_property": ["r²SCAN single point with electric field gradients, 2 runs (28 atoms): 10 s (7×7×7 k-mesh) and 11 s (6×6×6 k-mesh) on 4 vCPUs (AMD EPYC)."]}}